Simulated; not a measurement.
{"formula": "WMoSe2S2", "space_group": "P-3m1", "property": "band gap", "method": {"name": "HSE06, without phonons or spin–orbit coupling, but for the values that name the coupling", "program": "dft", "known_error": "In our tests on 150 semiconductors to which it gave 1 to 4 eV, HSE06 missed the measured gap by 0.3 eV on average, and was up to about 1 eV too narrow in ionic ones."}, "notes": ["The change that spin–orbit coupling makes to the gap is from HSE06 made self-consistent with it."], "structure": {"cell": {"a": 3.232, "c": 25.626}, "sites": [["W", "2d", "1/3", "2/3", 0.1209], ["Mo", "2d", "1/3", "2/3", 0.6291], ["Se", "2d", "1/3", "2/3", 0.3052], ["Se", "2d", "1/3", "2/3", 0.4366], ["S", "2d", "1/3", "2/3", 0.8189], ["S", "2d", "1/3", "2/3", 0.9393]], "relaxed_in": "r²SCAN+rVV10", "starting_structure": "a calculated one from the Alexandria database"}, "values": {"band_gap_eV": 1.25, "gap_type": "indirect", "valence_top_at": "Γ", "conduction_bottom_at": "K", "least_direct_gap_eV": 1.43, "least_direct_gap_at": "K", "band_gap_with_spin_orbit_eV": 1.21, "least_direct_gap_with_spin_orbit_eV": 1.33}, "measured": ["Measured on MoW(SeS)2 (alloy, P63/mmc): optical gap 1.74 eV (nanostructure, UV-Vis absorbance)."], "ground_state": {"method": "r²SCAN+rVV10", "program": "dft", "energy_above_hull_meV_per_atom": 13, "band_gap_eV": 0.9, "band_gap_with_spin_orbit_eV": 0.86, "magnetic_order": "none"}, "notes_on_the_results": {"notes": ["The remaining notes are on the crystal's structure and ground state.", "The crystal's relaxation began in space group P3m1 with 12 atoms in the primitive cell, and ended within 0.03 Å of the higher symmetry of space group P-3m1."]}, "run_times": {"this_property": ["HSE06 single point with band energies, 2 runs (12 atoms): 18 s (25 k-points, bands at 1 k-point) and 71 s (144 k-points, bands at 4 k-points) on 16 vCPUs (AMD EPYC).", "HSE06 single point (12 atoms, 144 k-points): 2.0 min on 16 vCPUs (AMD EPYC).", "HSE06+SOC single point with band energies (12 atoms, 25 k-points, bands at 1 k-point): 3.0 min on 16 vCPUs (AMD EPYC).", "Together these used 1.8 vCPU-hours."]}}